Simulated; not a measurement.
{"formula": "La2O3", "space_group": "Ia-3", "property": "point defect", "of": {"defect": "interstitial Li"}, "method": {"name": "r²SCAN supercell at one k-point, searched from several starting structures in PBEsol, corrected for its size, and set against HSE06's band edges, with the energies of the states that are stable or nearly so from a larger supercell of 160 atoms", "program": "VASP 6.6.1, with our DFT code for the band edges and the permittivity, and pydefect 0.10.1 for the correction", "known_error": "This sort of defect wasn't checked systematically, but donors' levels deeper than 0.1 eV were 0.4 eV from measured ones on average, and anion vacancies' 0.6 eV; formation energies were 0.5 eV off for Schottky and Frenkel pairs, nearly all in halides, and a like calculation of neutral oxygen vacancies was 0.8 eV off; those tests had no larger supercell."}, "notes": ["Charges from +1 to −1 were calculated, in a supercell of 80 atoms whose images lie 11.4 Å apart. There, at one mean-value k-point, away from Γ, VASP relaxed eight defect structures with PBEsol, and then, with r²SCAN, the best at each charge that the defect held. A relaxation stops, often at its first step in the second functional, once it is predicted to gain under 4 meV more in the first or 8 meV in the second, and that gain is counted. One that runs out of steps may have up to 50 meV left. The size correction (after Kumagai and Oba) uses a static permittivity of 17.3.", "Only its likeliest places were calculated, so a lower one may have been missed. Only the nearest neighbours are listed, so longer bonds may be left out. HSE06 often makes so wide a gap too narrow, by a few tenths of an eV or, in the widest, by over 2 eV, so levels may lie further from one edge or both than is given, and one just inside the true gap may be missed. The edges' error also passes into the formation energies of charged states, and of those with a shallow or localised carrier.", "The remaining notes are on the crystal's structure and ground state.", "The gap in r²SCAN is typically 20 to 30% too narrow, by our tests."], "caution": "Some of these results are doubtful; see the notes after them.", "structure": {"cell": {"a": 11.379}, "sites": [["La", "8a", 0, 0, 0], ["La", "24d", 0.2789, 0, 0.25], ["O", "48e", 0.102, 0.1393, 0.6285]], "relaxed_in": "r²SCAN", "starting_structure": "a calculated one from the Materials Project"}, "values": {"host_band_gap_eV": 4.92, "stable_charges": [1, 0], "further_charges_may_be_stable": true, "transition_levels": [{"charges": "+1/0", "above_valence_band_eV": null, "below_conduction_band_eV": null}], "formation_energy_with_fermi_level_at_valence_band_top_eV": {"+1": -3.65, "0": null}, "formation_energy_with_fermi_level_in_mid_gap_eV": -1.18, "growth_for_these_energies": {"favours_the_defect": "most", "chemical_potentials_from_elements_at_0_K_eV": {"Li": 0.0}, "in_equilibrium_with": ["elemental Li"]}}, "ground_state": {"method": "r²SCAN", "program": "our DFT code", "energy_above_hull_meV_per_atom": 0, "magnetic_order": "none"}, "notes_on_the_results": {"notes": ["Aligned by the mean electrostatic potential, HSE06's valence-band top lies 0.67 eV below r²SCAN's, and its conduction-band bottom 0.35 eV above r²SCAN's, whose gap is 3.90 eV with the supercell's settings. Unless it is said below, a deep level stays put while those edges move, so its depth changes by that edge's shift.", "With r²SCAN, VASP also relaxed the states that are stable or nearly so in a larger supercell, of 160 atoms whose images lie 16.1 Å apart, and corrected them likewise. That changed their energies by 0.00 eV at +1. The results include those changes, while the structures and any other state's energy are the first cell's. Counting from the valence-band top, the first cell alone gave (+1/0) not settled.", "The level (+1/0) isn't settled: at a charge of 0, the search for a trapped electron found only one that has at most a quarter of its orbital on any one atom, and whose depth this method can't give. Such a carrier can still be a small polaron that one atom shares with its neighbours. By r²SCAN or r²SCAN+rVV10, with the self-interaction taken out, most that we examined had over two thirds of their orbital on seven atoms. It isn't known whether the defect can turn negative.", "At a charge of +1, it has 3 O at 1.89 to 2.28 Å.", "Much of the conduction-band bottom lies on La, whose 4f levels r²SCAN misplaces, so the defect's levels are less sure than usual.", "These further numbers aren't settled. A state at a charge of 0 isn't counted, since a carrier might trap itself more deeply. If it is counted, then by r²SCAN's own states, at +1 and 0, (+1/0) lies 0.59 eV below the conduction-band bottom. At a charge of 0 the search for a trapped electron found one that is bound by 0.59 eV, but only 23% of it lies on its leading atom. The distortion that traps the electron costs 0.92 eV, so that its light would peak at 3.42 eV.", "These numbers aren't settled, and are only for information. With the Fermi level at the valence-band top, the formation energy came out at 1.25 eV or less at a charge of 0. A bound isn't a run's energy, but that of the next charge with a weakly bound carrier added.", "With the Fermi level less than 3.65 eV above the valence-band top its energy is below zero, so it would form until it had pushed the Fermi level back.", "Another form of this crystal is 3 meV per atom lower, so this one may be unstable to a distortion that this supercell can't hold."]}, "run_times": {"this_property": ["Our DFT code, r²SCAN single point (40 atoms, 3×3×3 k-mesh): 14 s on 4 vCPUs (AMD EPYC).", "Our DFT code, HSE06 single point with band energies (40 atoms, 2×2×2 k-mesh, bands at 2 k-points): 3.7 min on 16 vCPUs (AMD EPYC).", "Our DFT code, r²SCAN single point with band energies (40 atoms, 3×3×3 k-mesh, bands at 4 k-points): 11 s on 16 vCPUs (AMD EPYC).", "Our DFT code, r²SCAN DFPT Γ-point phonons, permittivity and Born charges with their ground state (40 atoms, 3×3×3 k-mesh, further k-points of its own for the field's response): 2.3 min on 16 vCPUs (AMD EPYC).", "pydefect, finite-size charge corrections, 13 runs: 2 to 5 s each on 4 vCPUs, summing to 36 s.", "Its runs, timed or not, include those on the perfect crystal, and any on an element, but not those behind its hull of competing phases."]}}